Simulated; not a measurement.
{"formula": "Rb3La2UTe6", "space_group": "C2/m", "property": "band gap", "method": {"name": "HSE06, without phonons or spin–orbit coupling", "program": "dft", "known_error": "We have no test on such magnets, and in our tests on four magnetic dioxides of actinides HSE06 missed the measured gap by 0.3 eV on average."}, "notes": ["The least direct gap is taken within one spin.", "HSE06's band edges were sought on its k-mesh, at points where the ground state's bands lie at or near their edges, and where its own levels pointed to a narrower gap. So a place that symmetry doesn't fix is usually taken from those bands, and is only rough.", "HSE06 with spin–orbit coupling isn't set up here for magnets.", "Spin–orbit coupling, which is left out, splits a partly filled f shell, and may change this gap markedly.", "Coordinates of k are in the reciprocal axes of the conventional cell.", "The remaining notes are on the crystal's structure and ground state.", "A partly filled 5f shell has several states in r²SCAN, and a calculation can end in one that is up to 0.1 eV per atom above the lowest, with another gap and another ranking of the magnetic orders.", "The ground state's moments on uranium are the spins alone, without the orbital moments that spin–orbit coupling brings. The real moments on uranium, and their order, may be quite different, or they may vanish.", "The ground state's two gaps alone don't show whether spin–orbit coupling has inverted the bands.", "r²SCAN+rVV10 can choose the wrong magnetic order, or give one to a crystal that really has none."], "caution": "The crystal's structure or ground state is in some doubt; see the notes after the results.", "structure": {"cell": {"a": 8.113, "b": 14.053, "c": 8.847, "beta": 107.8}, "sites": [["Rb", "2a", 0, 0, 0], ["Rb", "4g", 0, 0.332, 0], ["La", "4h", 0, 0.1665, 0.5], ["U", "2d", 0, 0.5, 0.5], ["Te", "4i", 0.2406, 0, 0.7097], ["Te", "8j", 0.2344, 0.3353, 0.7091]], "relaxed_in": "r²SCAN+rVV10", "starting_structure": "a calculated one from the Alexandria database"}, "values": {"band_gap_eV": 1.42, "gap_type": "indirect", "valence_top_at": "near k = (0.67, 0, −0.53)", "conduction_bottom_at": "zone-boundary point k = (0.5, 0.5, −0.5)", "least_direct_gap_eV": 1.46, "least_direct_gap_at": "zone-boundary point k = (0.5, 0.5, −0.5)", "band_gap_with_spin_orbit_eV": null}, "ground_state": {"method": "r²SCAN+rVV10", "program": "dft", "energy_above_hull_meV_per_atom": 0, "band_gap_eV": 0.52, "band_gap_with_spin_orbit_eV": 0.34, "magnetic_order": "ferromagnetic", "kind_of_order_is_decided_in_this_method": false}, "notes_on_the_results": {"notes": ["At their nearest, the two edges' k-points lie 0.26 Å⁻¹ apart.", "Both edges belong to the majority spin.", "The remaining notes are on the crystal's structure and ground state.", "The magnetic order is undecided, since the lowest states are too close to rank with confidence.", "The gap depends on the order: in r²SCAN+rVV10 and on the same k-points, another state, with opposed spins and no net moment, has a gap that is 0.05 eV wider.", "The magnetic order is in doubt, since the runs that ranked the orders may have filled the orbitals differently.", "A run with spin–orbit coupling can settle in several states, so it was started both afresh and from the saved density of a run without the coupling. The start from the density gives the values with the coupling, since it ended 17 meV per uranium atom below the fresh start, which had a gap of 0.42 eV. These starts can't rule out a still lower state. Each run that read the density was on the DFT code, and its time includes a repeat of the run that saved it."]}, "run_times": {"this_property": ["HSE06 single point with band energies, 2 runs (12 atoms, 18 k-points, bands at 5 k-points, spin-polarised): 10 to 17 min each on 16 vCPUs.", "PBEsol+U single point, 2 runs (12 atoms, 6 k-points, spin-polarised): 27 to 56 s each on 4 vCPUs (Intel Xeon).", "PBEsol+U search for the lowest filling of the orbitals (12 atoms, 6 k-points, spin-polarised, light settings): 3.0 min on 4 vCPUs (Intel Xeon).", "Together these used 7.5 vCPU-hours."]}}